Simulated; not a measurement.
{"formula": "Sr2Au8Bi", "space_group": "C2/m", "property": "Bader charges", "method": {"name": "r²SCAN, with Bader's analysis of the density", "program": "our DFT code", "known_error": "In our tests on over 100 crystals, our DFT code's and VASP's mean charges of an element differed by 0.01 e in the median, and by about 0.3 e at most, in perchlorates, where our DFT code's match a calculation with all the electrons."}, "notes": ["Sites are numbered by element in the order of the structure's list, and are given only where an element's atoms differ by 0.05 e or more.", "A Bader charge is not an oxidation state: in a salt it's usually smaller, and in an alloy it also counts how the atoms share the space.", "Our own script averages the atoms' charges, and gives any maximum of the density on a bond between two like atoms of a non-metal or metalloid to those atoms.", "Electrons between the atoms, as in an electride, count as an atom's unless the density has a maximum there.", "The values leave out spin–orbit coupling."], "values": {"mean_charges_e": {"Sr": 1.45, "Au": -0.44, "Bi": 0.63}, "charges_of_unlike_sites_e": {"Au1": -0.46, "Au2": -0.41, "Au3": -0.45}, "mean_basin_volumes_Å3": {"Sr": 17.6, "Au": 23.5, "Bi": 22.7}}, "structure": {"cell": {"a": 5.7, "b": 18.46, "c": 5.427, "beta": 120.49}, "sites": [["Sr", "4g", 0, 0.1569, 0], ["Au", "4h", 0, 0.2469, 0.5], ["Au", "4i", 0.302, 0, 0.1802], ["Au", "8j", 0.1353, 0.3733, 0.3042], ["Bi", "2c", 0, 0, 0.5]], "relaxed_in": "r²SCAN", "starting_structure": "a calculated one from the Alexandria database"}, "ground_state": {"method": "r²SCAN", "program": "our DFT code", "energy_above_hull_meV_per_atom": 83, "magnetic_order": "none"}, "run_times": {"this_property": ["Our DFT code, r²SCAN single point with Bader charges (11 atoms, 384 k-points): 26 s on 16 vCPUs (Intel Xeon)."]}}